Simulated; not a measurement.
{"formula": "Ni2.25Co0.75B", "space_group": "Pnma", "property": "random alloy", "of": {"alloy": "(Ni1-xCox)3B", "x": 0.25}, "method": {"name": "r²SCAN on a special quasirandom cell of 64 atoms, at 0 K and without the entropy of mixing", "program": "The DFT code, and icet 4.0 for the arrangement", "known_error": "We have no test on such alloys, and in our tests on eight alloys of two metals, the mixing energy missed the measured or fitted one by 17 meV per atom on average, and by 48 in Cu–Au."}, "notes": ["In our tests on metals, r²SCAN made strong magnets' moments 14% too large on average, and gave moments to many that have no magnetic order, which can also shift a mixing energy.", "Co is spread evenly over 2 kinds of site, though real atoms may prefer one.", "r²SCAN puts the magnetic metals Cr, Fe and Co too low in energy beside many of their compounds, so one that has been made can seem unstable, most of all where that element is among its competing phases. In our tests, the formation energies of CoSb, Co₂P, Zr₂Co, HfCo₂, FeGe, FeSi and Cr₃Si lay about 0.1 to 0.2 eV per atom above measured ones, but those of Pt's alloys with Cr or Fe (CrPt₃, FePt, FePt₃ and Fe₃Pt) lay about as far below."], "structure": {"cell": {"a": 5.17, "b": 6.551, "c": 4.359}, "sites": [[{"Ni": 0.75, "Co": 0.25}, "4c", 0.0259, 0.25, 0.1299], [{"Ni": 0.75, "Co": 0.25}, "8d", 0.1797, 0.061, 0.6551], ["B", "4c", 0.3816, 0.25, 0.9393]], "relaxed_in": "r²SCAN", "starting_structure": "one between the relaxed Ni3B and Co3B, both begun in the structure of Ni3B, which is a measured one from the Crystallography Open Database"}, "values": {"mixing_energy_meV_per_atom": 16.7, "interaction_parameter_eV_per_shared_site": 0.119, "formation_energy_eV_per_atom": -0.191, "net_spin_moment_μB_per_atom": 0.36, "mean_sizes_of_spin_moments_in_atomic_spheres_μB": {"Co": 1.57, "Ni": 0.16}, "density_g_per_cm3": 8.42, "volume_Å3_per_atom": 9.23, "volume_above_vegards_law_percent": 0.6}, "ground_state": {"method": "r²SCAN", "program": "dft", "energy_above_hull_meV_per_atom": 31}, "notes_on_the_results": {"notes": ["Among measured and predicted phases the hull is of Ni2B (I4/mcm), Ni3B (Pnma) and Co, and lies 14 meV per atom below the end members in this structure, from which the mixing energy is taken.", "The mixing energy takes the end members on the cell's own k-points, and would be 16.8 meV per atom with them on their usual meshes. In our tests on small cells of metals, the k-points left errors of up to 4 meV per atom in the mixing energy.", "The cell's spins were started in the ferromagnetic order that was found for Co3B. No other start was tried, so a lower state may exist, and a real alloy's spins may be disordered. The mixing energy is taken from each end member's own lowest state, which for Ni3B has no moments.", "The structure is the supercell's average, in Ni3B's symmetry, and the atoms lie up to 0.07 Å from its sites. A learned potential took the relaxation's first steps, and DFT finished it.", "The formation energy is relative to ferromagnetic fcc Co (lower in r²SCAN than its usual form), ferromagnetic fcc Ni and α-rhombohedral B."]}, "run_times": {"this_property": ["r²SCAN single point, 10 runs (16 atoms): from 16 s (72 k-points, spin-polarised) to 74 s (240 k-points, spin-polarised, light settings) on 4 vCPUs, summing to 6.2 min.", "r²SCAN single point, 2 runs (16 atoms, 240 k-points, spin-polarised, light settings): 11 to 12 s each on 16 vCPUs (AMD EPYC).", "r²SCAN relaxation (16 atoms, 240 k-points, 8 steps): 29 s on 16 vCPUs (Intel Xeon).", "r²SCAN single point with band energies (16 atoms, 320 k-points, bands at 270 k-points): 36 s on 4 vCPUs (AMD EPYC 9R45).", "The learned potential PET-OMat, first guess at the structure, which DFT may not use (16 atoms): 8 s on 4 vCPUs (AMD EPYC).", "r²SCAN single point, 2 runs (16 atoms): 19 s (72 k-points, spin-polarised) and 20 s (240 k-points, light settings) on 4 vCPUs (Intel Xeon).", "r²SCAN single point, 16 runs: from 7 s (16 atoms, 240 k-points, spin-polarised, light settings) to 6.0 min (64 atoms, 192 k-points, spin-polarised) on 16 vCPUs, summing to 12 min.", "r²SCAN relaxation, 5 runs (spin-polarised): from 10 s (16 atoms, 240 k-points, 5 steps) to 27 min (64 atoms, 80 k-points, 5 steps) on 16 vCPUs, summing to 30 min.", "r²SCAN single point with band energies (16 atoms, 560 k-points, bands at 270 k-points, spin-polarised): 67 s on 16 vCPUs (Intel Xeon).", "The learned potential PET-OMat, relaxations of the shaken end members, with the choice of their supercell (64 atoms): 18 s on 4 vCPUs (Intel Xeon).", "icet and the learned potential PET-OMat, search for a special quasirandom structure, and its relaxation to start DFT from (64 atoms): 33 s on 4 vCPUs (AMD EPYC).", "Together these used 12 vCPU-hours.", "Its runs, timed or not, include those on its pure end members."]}}